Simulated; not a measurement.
{"material": "Ir(111) on Al₂SiO₅(001) (andalusite structure)", "family": "metal films on oxides and halides", "design": {"metal": "Ir(111)", "substrate": "Al2SiO5(001)"}, "interface": "Ir(111) on Al₂SiO₅(001) (andalusite structure)", "metal_structure": "fcc", "model": "A clean film on a clean face, at 0 K. It is strained to a common cell with at least six of its atoms to a layer, and never to a smaller one or a multiple of that, even where the two lattices match, so it usually meets the face at many different sites. The work of adhesion is the work to part them, or twice the metal's surface energy if that is less. The contact angle follows from it by the Young–Dupré equation.", "method": "r²SCAN+rVV10 with PAW at 450 eV, in the DFT code. The learned potential PET-MAD searched for the face's reconstruction and the film's placing, and DFT relaxed the lowest that it found, with the ceramic's lower half held and the film's outer layers rigid. There is no dipole correction. Each material's crystal and surface energy, and an insulator's band edges, were calculated once beforehand, and aren't among this design's timed runs.", "check_against_measurements": {"summary": "The work of adhesion was compared with published wetting, mostly read at second hand (Harding 1970, Ogino 1973, Li 1992, Gladkikh 2015, and others). Nearly all is of liquid drops, whose works were divided by 0.78, the median ratio of the liquids' measured tensions to the calculated surface energies. On 46 pairs, changes were 0.73 J/m² off, against 0.84 for predicting none, but changes of substrate alone were no better than predicting none, and Fe, Co and Ni on silica came out about 1 J/m² too low. So the least change is supported only for a change of metal. A single contact angle, fitted to all pairs, does better, at 0.60. Pairs that reacted in the laboratory were left out, though some are allowed here, such as Ti on MgO. The angle was not scored, and the height and the barrier are unchecked. Three pairs that were found later, on Y₂O₃ and BaTiO₃, were missed by 0.4 to 0.6 J/m², and leave those figures nearly as they are. Only 16 of the listed crystals were compared, so the rest are unchecked, as are films of Sb, Bi and compounds.", "properties": {"work of adhesion": {"bar": "missed, with an error in a change of 0.73 J/m² where at most 0.45 was allowed, and 73% of signs right where 80% were needed", "least_change_taken_as_resolved": "0.8 J/m²"}}, "failed": {"a work of adhesion's change between two substrates": "an error in a change of 0.68 J/m², against a bar of 0.45 and 0.60 for predicting no change"}}, "warnings": ["To fit the cell, the film is strained by over 7% in one direction, far more than a thick film would hold. The work to part is that strained film's, while the metal's surface energy, which sets the contact angle and caps the work of adhesion, is the unstrained one."], "work_of_adhesion_J_per_m2": 1.11, "work_to_part_J_per_m2": 1.11, "work_to_part_before_sides_relax_J_per_m2": 1.75, "work_to_part_by_PET_MAD_J_per_m2": 0.88, "given_back_as_sides_relax_J_per_m2": {"film": 0.19, "ceramic": 0.45}, "contact_angle_degrees": 128, "metal_surface_energy_J_per_m2": 2.91, "ceramic_surface_energy_mean_of_both_faces_J_per_m2": 1.87, "first_layer_above_highest_ceramic_atom_angstrom": 2.02, "first_layer_to_nearest_ceramic_atom": {"Ir–Al": {"least_angstrom": 2.45, "mean_angstrom": 3.49, "film_atoms": 19, "film_atoms_near_the_least": 4, "near_means_within_angstrom": 0.35}, "Ir–O": {"least_angstrom": 2.06, "mean_angstrom": 3.04, "film_atoms": 19, "film_atoms_near_the_least": 4, "near_means_within_angstrom": 0.35}, "Ir–Si": {"least_angstrom": 3.27, "mean_angstrom": 4.01, "film_atoms": 19, "film_atoms_near_the_least": 4, "near_means_within_angstrom": 0.35}}, "in_the_top_angstrom_of_a_cell_of_the_bare_face": "2 O and 1 Al", "area_angstrom2": 122.4, "film_principal_strains": [0.099, -0.0792], "angle_as_laid_between_film_shortest_in_plane_bond_and_face_shortest_repeat_degrees": 16.2, "k_mesh": [3, 2, 1], "electron_barrier_with_HSE06_edges_eV": 4.35, "ceramic_HSE06_gap_on_its_mesh_eV": 6.85, "barrier_range_over_the_middle_atoms_eV": 0.54, "barrier_definition": "The bulk's HSE06 conduction edge, lined up on the electrostatic potential at the slab's middle atoms, less the slab's r²SCAN+rVV10 Fermi level. The range is the span of those atoms' line-ups. That span is between single sites of a thin, relaxed slab, and isn't the mean's error. In 173 test designs the innermost atoms alone moved the mean by at most about 0.25 eV.", "bulk_HSE06_and_r2SCAN_edges_seconds_on_16_CPUs": 148, "crystals": ["Al₂SiO₅ is indexed in Pnnm, with a = 7.768 Å, b = 7.879 Å, c = 5.551 Å, as DFT relaxed it. It started from the Crystallography Open Database's entry 2101671, which PET-MAD relaxed first."], "structure_relaxed_by_PET_MAD": {"cell_angstrom": [[7.768, 0.0, 0.0], [0.0, 15.758, 0.0], [0.0, 0.0, 30.695]], "elements": ["Al", "Al", "O", "O", "O", "O", "Al", "Al", "Al", "Al", "Si", "Si", "Si", "Si", "O", "O", "O", "O", "O", "O", "O", "O", "O", "O", "O", "O", "O", "O", "O", "O", "Al", "Al", "Al", "Al", "O", "O", "O", "O", "Al", "Al", "Al", "Al", "Si", "Si", "Si", "Si", "O", "O", "O", "O", "O", "O", "O", "O", "O", "O", "O", "O", "O", "O", "O", "O", "Al", "Al", "Al", "Al", "O", "O", "O", "O", "Al", "Al", "Al", "Al", "Si", "Si", "Si", "Si", "O", "O", "O", "O", "O", "O", "O", "O", "O", "O", "O", "O", "O", "O", "O", "O", "Al", "Al", "Al", "Al", "O", "O", "O", "O", "Al", "Al", "Al", "Al", "Si", "Si", "Si", "Si", "O", "O", "O", "O", "O", "O", "O", "O", "O", "O", "O", "O", "O", "O", "O", "O", "Al", "Al", "Ir", "Ir", "Ir", "Ir", "Ir", "Ir", "Ir", "Ir", "Ir", "Ir", "Ir", "Ir", "Ir", "Ir", "Ir", "Ir", "Ir", "Ir", "Ir", "Ir", "Ir", "Ir", "Ir", "Ir", "Ir", "Ir", "Ir", "Ir", "Ir", "Ir", "Ir", "Ir", "Ir", "Ir", "Ir", "Ir", "Ir", "Ir", "Ir", "Ir", "Ir", "Ir", "Ir", "Ir", "Ir", "Ir", "Ir", "Ir", "Ir", "Ir", "Ir", "Ir", "Ir", "Ir", "Ir", "Ir", "Ir", "Ir", "Ir", "Ir", "Ir", "Ir", "Ir", "Ir", "Ir", "Ir", "Ir", "Ir", "Ir", "Ir", "Ir", "Ir", "Ir", "Ir", "Ir", "Ir"], "positions_angstrom": [[3.882, 3.94, 5.781], [3.882, 11.819, 5.781], [5.34, 4.949, 5.5], [5.34, 12.828, 5.5], [2.424, 2.93, 5.5], [2.424, 10.809, 5.5], [4.742, 1.068, 7.112], [4.742, 8.947, 7.112], [3.022, 6.811, 7.112], [3.022, 14.69, 7.112], [5.856, 5.852, 6.768], [5.856, 13.731, 6.768], [1.908, 2.027, 6.769], [1.908, 9.906, 6.769], [4.606, 2.804, 6.947], [4.606, 10.683, 6.947], [3.159, 5.075, 6.948], [3.159, 12.954, 6.948], [4.769, 7.152, 6.786], [4.769, 15.031, 6.786], [2.995, 0.728, 6.786], [2.995, 8.607, 6.786], [7.257, 6.596, 6.926], [7.257, 14.475, 6.926], [0.507, 1.283, 6.926], [0.507, 9.162, 6.926], [2.207, 2.88, 8.186], [2.207, 10.759, 8.186], [5.558, 5.0, 8.186], [5.558, 12.879, 8.186], [3.883, 3.939, 8.313], [3.883, 11.818, 8.313], [7.766, -0.0, 8.181], [7.766, 7.879, 8.181], [5.929, 0.99, 8.385], [5.929, 8.869, 8.385], [1.835, 6.888, 8.385], [1.835, 14.767, 8.385], [1.029, 2.822, 9.602], [1.029, 10.701, 9.602], [6.737, 5.057, 9.601], [6.737, 12.936, 9.601], [1.882, 5.896, 9.686], [1.882, 13.775, 9.686], [5.884, 1.982, 9.685], [5.884, 9.861, 9.685], [0.576, 1.08, 9.642], [0.576, 8.959, 9.642], [7.191, 6.799, 9.642], [7.191, 14.678, 9.642], [0.799, 4.712, 9.605], [0.799, 12.591, 9.605], [6.967, 3.167, 9.603], [6.967, 11.046, 9.603], [3.291, 5.039, 9.689], [3.291, 12.918, 9.689], [4.476, 2.84, 9.689], [4.476, 10.719, 9.689], [1.781, 6.835, 10.994], [1.781, 14.714, 10.994], [5.987, 1.044, 10.994], [5.987, 8.924, 10.994], [0.0, 0.0, 11.006], [0.0, 7.879, 11.006], [3.884, 3.94, 11.097], [3.884, 11.819, 11.097], [5.665, 4.984, 11.109], [5.665, 12.863, 11.109], [2.103, 2.895, 11.109], [2.103, 10.774, 11.109], [4.907, 1.097, 12.474], [4.894, 8.983, 12.464], [2.857, 6.776, 12.479], [2.866, 14.645, 12.48], [5.787, 5.925, 12.42], [5.794, 13.778, 12.461], [1.984, 1.962, 12.428], [1.969, 9.84, 12.424], [4.474, 2.864, 12.454], [4.472, 10.74, 12.45], [3.291, 5.016, 12.451], [3.29, 12.889, 12.452], [4.68, 7.095, 12.453], [4.692, 14.97, 12.493], [3.081, 0.782, 12.488], [3.069, 8.661, 12.489], [7.186, 6.785, 12.43], [7.18, 14.67, 12.43], [0.589, 1.092, 12.441], [0.577, 8.962, 12.429], [2.015, 2.94, 13.738], [1.969, 10.809, 13.728], [5.761, 4.97, 13.745], [5.726, 12.851, 13.81], [3.89, 3.961, 13.873], [3.878, 11.813, 13.882], [7.783, -0.013, 13.842], [7.76, 7.879, 13.839], [6.076, 1.092, 13.897], [6.047, 8.904, 13.888], [1.699, 6.809, 13.915], [1.692, 14.693, 13.903], [0.895, 2.866, 15.091], [0.779, 10.746, 15.024], [6.916, 5.033, 15.086], [6.732, 12.938, 15.328], [2.061, 5.941, 15.283], [1.963, 13.742, 15.232], [5.743, 2.003, 15.225], [5.672, 9.792, 15.238], [0.688, 1.134, 15.277], [0.616, 8.996, 15.226], [7.14, 6.757, 15.229], [7.111, 14.702, 15.2], [0.937, 4.681, 15.385], [0.807, 12.538, 15.315], [6.886, 3.23, 15.289], [6.792, 11.019, 15.311], [3.455, 5.213, 15.139], [3.36, 13.016, 15.144], [4.342, 2.725, 15.142], [4.273, 10.511, 15.114], [1.777, 6.948, 16.542], [1.678, 14.709, 16.531], [6.073, 1.071, 16.528], [5.936, 8.763, 16.495], [7.728, 0.014, 16.494], [7.773, 7.872, 16.492], [7.357, 6.537, 18.649], [12.532, 5.914, 18.598], [9.207, 4.606, 18.818], [8.205, 9.123, 18.671], [5.133, 8.491, 18.435], [10.104, 7.2, 18.628], [8.734, 11.719, 18.588], [6.232, 10.822, 18.734], [10.656, 9.874, 18.64], [6.417, 13.104, 17.929], [11.688, 12.246, 18.663], [7.52, 15.257, 18.894], [4.713, 14.796, 18.662], [9.884, 14.208, 18.516], [8.384, 17.817, 18.779], [5.704, 17.295, 18.561], [10.824, 16.778, 18.57], [6.578, 19.792, 18.633], [11.662, 19.261, 18.558], [8.788, 6.284, 20.867], [6.023, 5.578, 20.866], [11.097, 4.975, 20.735], [9.675, 8.763, 20.843], [6.807, 8.133, 20.803], [11.936, 7.376, 20.654], [10.312, 11.367, 20.835], [7.728, 10.659, 20.862], [4.614, 9.816, 20.737], [8.497, 13.304, 20.707], [5.606, 12.163, 20.894], [9.43, 15.785, 20.694], [6.142, 14.611, 20.924], [11.225, 13.821, 20.795], [10.257, 18.288, 20.66], [7.101, 17.021, 20.889], [12.074, 16.386, 20.835], [7.933, 19.517, 20.91], [5.194, 18.835, 20.801], [10.413, 6.2, 22.982], [7.551, 5.371, 22.982], [4.689, 4.541, 22.982], [11.231, 8.688, 22.982], [8.369, 7.859, 22.982], [5.507, 7.03, 22.982], [12.048, 11.176, 22.982], [9.186, 10.347, 22.982], [6.324, 9.518, 22.982], [10.004, 12.835, 22.982], [7.142, 12.006, 22.982], [10.822, 15.323, 22.982], [7.96, 14.494, 22.982], [5.098, 13.664, 22.982], [11.639, 17.811, 22.982], [8.778, 16.982, 22.982], [5.916, 16.153, 22.982], [9.595, 19.47, 22.982], [6.733, 18.641, 22.982], [7.142, 6.753, 25.195], [12.048, 5.924, 25.195], [9.186, 5.094, 25.195], [7.96, 9.241, 25.195], [5.098, 8.412, 25.195], [10.004, 7.582, 25.195], [8.778, 11.729, 25.195], [5.916, 10.9, 25.195], [10.822, 10.07, 25.195], [6.733, 13.388, 25.195], [11.639, 12.559, 25.195], [7.551, 15.876, 25.195], [4.689, 15.047, 25.195], [9.595, 14.217, 25.195], [8.369, 18.364, 25.195], [5.507, 17.535, 25.195], [10.413, 16.706, 25.195], [6.324, 20.023, 25.195], [11.23, 19.194, 25.195]]}, "structure_relaxed_by_DFT": {"cell_angstrom": [[7.768, 0.0, 0.0], [0.0, 15.758, 0.0], [0.0, 0.0, 30.695]], "elements": ["Al", "Al", "O", "O", "O", "O", "Al", "Al", "Al", "Al", "Si", "Si", "Si", "Si", "O", "O", "O", "O", "O", "O", "O", "O", "O", "O", "O", "O", "O", "O", "O", "O", "Al", "Al", "Al", "Al", "O", "O", "O", "O", "Al", "Al", "Al", "Al", "Si", "Si", "Si", "Si", "O", "O", "O", "O", "O", "O", "O", "O", "O", "O", "O", "O", "O", "O", "O", "O", "Al", "Al", "Al", "Al", "O", "O", "O", "O", "Al", "Al", "Al", "Al", "Si", "Si", "Si", "Si", "O", "O", "O", "O", "O", "O", "O", "O", "O", "O", "O", "O", "O", "O", "O", "O", "Al", "Al", "Al", "Al", "O", "O", "O", "O", "Al", "Al", "Al", "Al", "Si", "Si", "Si", "Si", "O", "O", "O", "O", "O", "O", "O", "O", "O", "O", "O", "O", "O", "O", "O", "O", "Al", "Al", "Ir", "Ir", "Ir", "Ir", "Ir", "Ir", "Ir", "Ir", "Ir", "Ir", "Ir", "Ir", "Ir", "Ir", "Ir", "Ir", "Ir", "Ir", "Ir", "Ir", "Ir", "Ir", "Ir", "Ir", "Ir", "Ir", "Ir", "Ir", "Ir", "Ir", "Ir", "Ir", "Ir", "Ir", "Ir", "Ir", "Ir", "Ir", "Ir", "Ir", "Ir", "Ir", "Ir", "Ir", "Ir", "Ir", "Ir", "Ir", "Ir", "Ir", "Ir", "Ir", "Ir", "Ir", "Ir", "Ir", "Ir", "Ir", "Ir", "Ir", "Ir", "Ir", "Ir", "Ir", "Ir", "Ir", "Ir", "Ir", "Ir", "Ir", "Ir", "Ir", "Ir", "Ir", "Ir", "Ir"], "positions_angstrom": [[3.882, 3.94, 5.781], [3.882, 11.819, 5.781], [5.34, 4.949, 5.5], [5.34, 12.828, 5.5], [2.424, 2.93, 5.5], [2.424, 10.809, 5.5], [4.742, 1.068, 7.112], [4.742, 8.947, 7.112], [3.022, 6.811, 7.112], [3.022, 14.69, 7.112], [5.856, 5.852, 6.768], [5.856, 13.731, 6.768], [1.908, 2.027, 6.769], [1.908, 9.906, 6.769], [4.606, 2.804, 6.947], [4.606, 10.683, 6.947], [3.159, 5.075, 6.948], [3.159, 12.954, 6.948], [4.769, 7.152, 6.786], [4.769, 15.031, 6.786], [2.995, 0.728, 6.786], [2.995, 8.607, 6.786], [7.257, 6.596, 6.926], [7.257, 14.475, 6.926], [0.507, 1.283, 6.926], [0.507, 9.162, 6.926], [2.207, 2.88, 8.186], [2.207, 10.759, 8.186], [5.558, 5.0, 8.186], [5.558, 12.879, 8.186], [3.883, 3.939, 8.313], [3.883, 11.818, 8.313], [7.766, -0.0, 8.181], [7.766, 7.879, 8.181], [5.929, 0.99, 8.385], [5.929, 8.869, 8.385], [1.835, 6.888, 8.385], [1.835, 14.767, 8.385], [1.029, 2.822, 9.602], [1.029, 10.701, 9.602], [6.737, 5.057, 9.601], [6.737, 12.936, 9.601], [1.882, 5.896, 9.686], [1.882, 13.775, 9.686], [5.884, 1.982, 9.685], [5.884, 9.861, 9.685], [0.576, 1.08, 9.642], [0.576, 8.959, 9.642], [7.191, 6.799, 9.642], [7.191, 14.678, 9.642], [0.799, 4.712, 9.605], [0.799, 12.591, 9.605], [6.967, 3.167, 9.603], [6.967, 11.046, 9.603], [3.291, 5.039, 9.689], [3.291, 12.918, 9.689], [4.476, 2.84, 9.689], [4.476, 10.719, 9.689], [1.781, 6.835, 10.994], [1.781, 14.714, 10.994], [5.987, 1.044, 10.994], [5.987, 8.924, 10.994], [0.0, 0.0, 11.006], [0.0, 7.879, 11.006], [3.884, 3.94, 11.097], [3.884, 11.819, 11.097], [5.665, 4.984, 11.109], [5.665, 12.863, 11.109], [2.103, 2.895, 11.109], [2.103, 10.774, 11.109], [4.902, 1.102, 12.466], [4.889, 8.986, 12.456], [2.863, 6.773, 12.467], [2.872, 14.644, 12.469], [5.788, 5.924, 12.42], [5.794, 13.778, 12.46], [1.983, 1.964, 12.43], [1.969, 9.841, 12.423], [4.47, 2.864, 12.452], [4.469, 10.739, 12.446], [3.297, 5.02, 12.447], [3.297, 12.893, 12.448], [4.679, 7.096, 12.454], [4.69, 14.971, 12.492], [3.083, 0.782, 12.488], [3.072, 8.661, 12.485], [7.184, 6.786, 12.422], [7.178, 14.67, 12.424], [0.589, 1.093, 12.433], [0.577, 8.965, 12.419], [2.021, 2.942, 13.742], [1.974, 10.815, 13.726], [5.758, 4.969, 13.747], [5.722, 12.849, 13.809], [3.894, 3.963, 13.865], [3.882, 11.812, 13.874], [7.782, -0.01, 13.826], [7.758, 7.882, 13.818], [6.068, 1.092, 13.881], [6.042, 8.907, 13.869], [1.705, 6.81, 13.888], [1.697, 14.687, 13.879], [0.906, 2.87, 15.099], [0.782, 10.748, 15.019], [6.912, 5.038, 15.087], [6.729, 12.939, 15.328], [2.067, 5.938, 15.247], [1.968, 13.735, 15.201], [5.742, 2.015, 15.201], [5.67, 9.801, 15.212], [0.674, 1.135, 15.236], [0.612, 9.001, 15.182], [7.153, 6.762, 15.196], [7.119, 14.696, 15.177], [0.936, 4.692, 15.373], [0.807, 12.542, 15.312], [6.893, 3.229, 15.279], [6.792, 11.024, 15.302], [3.465, 5.217, 15.131], [3.367, 13.011, 15.139], [4.339, 2.733, 15.141], [4.266, 10.51, 15.107], [1.793, 6.969, 16.496], [1.7, 14.73, 16.489], [6.058, 1.064, 16.5], [5.934, 8.756, 16.464], [7.73, 0.021, 16.454], [7.789, 7.88, 16.446], [7.314, 6.526, 18.578], [12.488, 5.912, 18.493], [9.182, 4.624, 18.693], [8.214, 9.141, 18.589], [5.155, 8.483, 18.371], [10.073, 7.195, 18.542], [8.778, 11.697, 18.507], [6.247, 10.822, 18.652], [10.697, 9.842, 18.544], [6.427, 13.147, 17.934], [11.746, 12.257, 18.559], [7.574, 15.286, 18.852], [4.63, 14.792, 18.551], [9.851, 14.181, 18.44], [8.357, 17.857, 18.67], [5.68, 17.276, 18.488], [10.76, 16.781, 18.466], [6.544, 19.797, 18.522], [11.634, 19.235, 18.466], [8.794, 6.295, 20.766], [6.011, 5.569, 20.757], [11.083, 4.945, 20.597], [9.662, 8.765, 20.764], [6.819, 8.112, 20.683], [11.899, 7.356, 20.569], [10.351, 11.36, 20.71], [7.728, 10.648, 20.757], [4.672, 9.798, 20.606], [8.506, 13.271, 20.611], [5.588, 12.149, 20.811], [9.455, 15.764, 20.635], [6.167, 14.6, 20.824], [11.255, 13.826, 20.708], [10.271, 18.255, 20.555], [7.113, 17.006, 20.778], [12.104, 16.373, 20.694], [7.939, 19.518, 20.791], [5.21, 18.832, 20.704], [10.416, 6.192, 22.874], [7.554, 5.363, 22.874], [4.692, 4.534, 22.874], [11.234, 8.681, 22.874], [8.372, 7.851, 22.874], [5.51, 7.022, 22.874], [12.051, 11.169, 22.874], [9.189, 10.339, 22.874], [6.327, 9.51, 22.874], [10.007, 12.828, 22.874], [7.145, 11.998, 22.874], [10.825, 15.316, 22.874], [7.963, 14.486, 22.874], [5.101, 13.657, 22.874], [11.642, 17.804, 22.874], [8.78, 16.974, 22.874], [5.919, 16.145, 22.874], [9.598, 19.463, 22.874], [6.736, 18.633, 22.874], [7.145, 6.745, 25.088], [12.051, 5.916, 25.088], [9.189, 5.087, 25.088], [7.963, 9.234, 25.088], [5.101, 8.404, 25.088], [10.007, 7.575, 25.088], [8.78, 11.722, 25.088], [5.918, 10.892, 25.088], [10.825, 10.063, 25.088], [6.736, 13.38, 25.088], [11.642, 12.551, 25.088], [7.554, 15.869, 25.088], [4.692, 15.039, 25.088], [9.598, 14.21, 25.088], [8.372, 18.357, 25.088], [5.51, 17.527, 25.088], [10.416, 16.698, 25.088], [6.327, 20.016, 25.088], [11.234, 19.186, 25.088]]}, "run_times": ["search of a film's placings with PET-MAD (204 atoms): 281 s on 16 vCPUs (AMD EPYC).", "r²SCAN+rVV10 relaxation of a slab, 5 runs (76 to 204 atoms): 53 to 850 s each on 16 vCPUs (AMD EPYC).", "r²SCAN+rVV10 levels of a slab (204 atoms): 414 s on 16 vCPUs (Intel Xeon)."]}